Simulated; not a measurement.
{"formula": "Sr2CoRhO6", "space_group": "C2/m", "property": "electric field gradients and quadrupole couplings", "method": {"name": "r²SCAN+U (U = 2.3 eV on Co)", "program": "dft", "known_error": "In our tests on 74 crystals, none a known magnet or with a U, 83 quadrupole couplings lay typically 10% from the measured ones, but small ones can be far off, and in four salts with nearly degenerate d orbitals Fe's Mössbauer splittings were mostly 1.6 to 3 times too large."}, "notes": ["The gradients are for atoms at rest. Vzz is the tensor's principal value of largest size. A coupling is the size of eQVzz/h, for the isotope's tabulated quadrupole moment Q (Stone, IAEA, INDC(NDS)-0833, 2021). A site's number counts its element's sites in the structure's order.", "The gradients are those of the magnetic state, whose order, uneven filling of the orbitals or slight distortion can give a site a gradient or an asymmetry that the structure's symmetry forbids. Where it makes a site's atoms differ, the largest is given. An NQR line leaves out the hyperfine field of that order, which would split it.", "The remaining notes are on the crystal's structure and ground state.", "r²SCAN+U can choose the wrong magnetic order, or give one to a crystal that really has none."], "caution": "Some of these results are doubtful; see the notes after them.", "values": {"sites": {"Sr": {"Vzz_1e21_V_per_m2": -2.66, "asymmetry": 0.35, "isotope": "87Sr", "quadrupole_coupling_size_MHz": 19.6, "highest_NQR_line_MHz": 3.24}, "Co": {"Vzz_1e21_V_per_m2": 12.1, "asymmetry": 0.12, "Vzz_axis": "towards a neighbouring O", "isotope": "59Co", "quadrupole_coupling_size_MHz": 123, "highest_NQR_line_MHz": 26.2}, "Rh": {"Vzz_1e21_V_per_m2": -4.47, "asymmetry": 0.05}, "O1": {"Vzz_1e21_V_per_m2": 10.2, "asymmetry": 0.04, "isotope": "17O", "quadrupole_coupling_size_MHz": 6.31, "highest_NQR_line_MHz": 1.89}, "O2": {"Vzz_1e21_V_per_m2": 10.0, "asymmetry": 0.04, "isotope": "17O", "quadrupole_coupling_size_MHz": 6.19, "highest_NQR_line_MHz": 1.86}, "O3": {"Vzz_1e21_V_per_m2": 9.73, "asymmetry": 0.03, "isotope": "17O", "quadrupole_coupling_size_MHz": 6.02, "highest_NQR_line_MHz": 1.81}}}, "structure": {"cell": {"a": 7.637, "b": 7.976, "c": 5.455, "beta": 134.11}, "sites": [["Sr", "4g", 0, 0.249, 0], ["Co", "2c", 0, 0, 0.5], ["Rh", "2d", 0, 0.5, 0.5], ["O", "4h", 0, 0.256, 0.5], ["O", "4i", 0.2112, 0, 0.4324], ["O", "4i", 0.2894, 0, 0.0105]], "relaxed_in": "r²SCAN+U (U = 2.3 eV on Co)", "starting_structure": "a calculated one from the Alexandria database"}, "ground_state": {"method": "r²SCAN+U", "program": "dft", "energy_above_hull_meV_per_atom": 0, "magnetic_order": "ferromagnetic", "kind_of_order_is_decided_in_this_method": false}, "notes_on_the_results": {"notes": ["By Löwdin's projections, Co's d orbitals hold 6.93 electrons, and dxy + dx²−y² − (dxz + dyz)/2 − dz² is +0.59, with z along the axis of Vzz. These counts move charge from anions to cations, so they compare only between sites with like neighbours, and to about 0.03 electron. A positive imbalance makes Vzz more positive, but uneven p orbitals, which aren't counted, often outweigh it.", "At Sr, Rh, O1, O2 and O3, a coarser mesh of k-points may change the gradient by up to a quarter, or by 0.04 × 10²¹ V/m² where it is small.", "The remaining notes are on the crystal's structure and ground state.", "The crystal's relaxation began in space group P-1 with 10 atoms in the primitive cell, and ended within 0.03 Å of the higher symmetry of space group C2/m.", "One structure of this formula that might lie lower, Sr₂CoRhO₆ (from our own calculations, space group P-1, with 40 atoms in its primitive cell), went uncalculated, so the energy above the hull may be too low.", "The electrons with a U may settle in several states, and this is the lowest that a search found in this cell.", "The crystal comes out as a metal with its U, which suits insulators: a U favours moments, and an order of charges or orbitals that would open a gap can be missed.", "The ground state leaves out spin–orbit coupling, which is strong on Rh, and can change or remove the moments, and with them the order and any gap."]}, "run_times": {"this_property": ["r²SCAN+U single point with electric field gradients, 2 runs (10 atoms, spin-polarised): 2.1 min (12×12×12 k-mesh) and 2.7 min (15×15×15 k-mesh) on 16 vCPUs (AMD EPYC).", "r²SCAN+U single point (10 atoms, 1,000 k-points, spin-polarised): 87 s on 16 vCPUs (AMD EPYC).", "Together these used 1.7 vCPU-hours."]}}